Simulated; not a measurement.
{"formula": "CaIrP", "space_group": "I4_1md", "property": "Mössbauer parameters", "of": {"nucleus": "193Ir"}, "method": {"name": "r²SCAN", "program": "dft", "known_error": "These runs use's own PAW data, which differ from the ground state's."}, "notes": ["Spin–orbit coupling is left out, which can move the gradients at and beside Ir. In our tests it moved some heavy elements' by next to nothing, and Bi's in Bi₂Se₃ by over half.", "Where the asymmetry is near 1, the signs and Vzz's axis say little."], "structure": {"cell": {"a": 4.162, "c": 13.241}, "sites": [["Ca", "4a", 0, 0, 0], ["Ir", "4a", 0, 0, 0.413], ["P", "4a", 0, 0, 0.585]], "relaxed_in": "r²SCAN", "starting_structure": "a calculated one, made by putting other elements into a structure from the Materials Project or the Crystallography Open Database and relaxing it with the learned potential PET-OMat"}, "values": {"sites": {"Ir": {"isomer_shift_mm_per_s": 0.9, "quadrupole_splitting_mm_per_s": -4.22, "Vzz_1e21_V_per_m2": -24.1, "asymmetry": 0.92, "Vzz_axis": "at right angles to c"}}}, "ground_state": {"method": "r²SCAN", "program": "dft", "energy_above_hull_meV_per_atom": 62, "magnetic_order": "none"}, "notes_on_the_results": {"notes": ["The parameters are for atoms at rest. Velocities are for the γ ray of 73 keV. The splitting has the sign of eQVzz, for the ground level's tabulated quadrupole moment Q of +751 mb (Stone, IAEA, INDC(NDS)-0833, 2021).", "By Löwdin's projections in the DFT code, Ir's d orbitals hold 8.18 electrons, and dxy + dx²−y² − (dxz + dyz)/2 − dz² is +0.19, with z along the axis of Vzz. These counts move charge from anions to cations, so they compare only between sites with like neighbours, and to about 0.03 electron. A positive imbalance makes Vzz more positive, but uneven p orbitals, which aren't counted, often outweigh it.", "The isomer shift is against Ir metal, from the density at the nucleus by a straight line that is fitted to the measured shifts of 7 sites. So few sites make the known error itself unsure, and five of them are complex ions, which we calculated in salts of our own choice.", "The remaining notes are on the crystal's structure and ground state.", "The crystal lies 62 meV per atom above another structure of this formula, one built by analogy with a form of SrIrP, in space group P2_13."]}, "run_times": {"this_property": ["r²SCAN single point with electric field gradients (6 atoms, 4,000 k-points): 76 s on 4 vCPUs (Intel Xeon).", "r²SCAN single point with electric field gradients on a coarser k-mesh as a check (6 atoms, 1,728 k-points): 22 s on 4 vCPUs (Intel Xeon).", "r²SCAN single point (6 atoms, 800 k-points): 25 s on 4 vCPUs (Intel Xeon).", "Together these used 8.2 vCPU-minutes."]}}